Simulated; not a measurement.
{"formula": "LaYAl2", "space_group": "Amm2", "property": "Bader charges", "method": {"name": "r²SCAN, with Bader's analysis of the density", "program": "our DFT code", "known_error": "In our tests on over 100 crystals, our DFT code's and VASP's mean charges of an element differed by 0.01 e in the median, and by about 0.3 e at most, in perchlorates, where our DFT code's match a calculation with all the electrons."}, "notes": ["A Bader charge is not an oxidation state: in a salt it's usually smaller, and in an alloy it also counts how the atoms share the space.", "Our own script averages the atoms' charges, and gives any maximum of the density on a bond between two like atoms of a non-metal or metalloid to those atoms.", "Electrons between the atoms, as in an electride, count as an atom's unless the density has a maximum there."], "caution": "The crystal's structure or ground state is in some doubt; see the notes after the results.", "structure": {"cell": {"a": 4.276, "b": 4.548, "c": 11.48}, "sites": [["La", "2a", 0, 0, 0], ["Y", "2b", 0.5, 0, 0.2772], ["Al", "2a", 0, 0, 0.7135], ["Al", "2b", 0.5, 0, 0.5771]], "relaxed_in": "r²SCAN", "starting_structure": "a calculated one from the Alexandria database"}, "values": {"mean_charges_e": {"La": 1.2, "Y": 1.5, "Al": -1.35}, "mean_basin_volumes_Å3": {"La": 26.9, "Y": 20.2, "Al": 32.2}}, "ground_state": {"method": "r²SCAN", "program": "our DFT code", "energy_above_hull_meV_per_atom": 49, "magnetic_order": "ferromagnetic", "kind_of_order_is_decided_in_this_method": false}, "notes_on_the_results": {"notes": ["The remaining notes are on the crystal's structure and ground state.", "The crystal's relaxation moved far from the starting structure.", "The magnetic order is undecided, since the lowest states are too close to rank with confidence. DFT often gives a metal weak moments that the real one lacks, so this one's may not be real."]}, "run_times": {"this_property": ["Our DFT code, r²SCAN single point with Bader charges (4 atoms, 1,944 k-points, spin-polarised): 66 s on 16 vCPUs (Intel Xeon)."]}}